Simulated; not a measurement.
{"material": "amorphous SiO₂/largely crystalline HfO₂ with an oxide layer of 75% Nb and 25% B", "family": "dipole layers between amorphous silica and largely crystalline hafnia", "design": {"dopant": "Nb", "codopant": "B", "share": 25}, "added_cations_1e14_per_cm2": {"B": 1.81, "Nb": 5.44}, "method": "Learned potentials made this structure. NEP89 quenched the two films, and PET-MAD relaxed them, and then, with every mass set to 25 u, melted the middle of the stack at 5000 K, held it at 3200 K for 4.5 ps, cooled it to 1400 K in 9 ps and then to 100 K, and relaxed it. r²SCAN at 500 eV (PAW, Γ point, dipole correction) then relaxed it for up to 12 steps, towards 0.12 eV/Å. Atoms tagged 0 stayed where the potentials put them, and those tagged 2 moved as one body. The undoped stacks' and crystalline oxides' values were calculated beforehand in the DFT code, with the same PAW files. A threshold shift is the vacuum step of a blank, which is the same stack with a layer of HfO₂, less this stack's.", "check_against_measurements": "This method missed its check: for six elements, differences between mean shifts were 0.32 V off, where 0.25 was allowed and predicting no change gives 0.44. That supports a large change's direction, and not its size. The other quantities are unchecked. No measured shift was compared for B. No measured shift was compared for Nb.", "limits": "There is no silicon channel, gate metal or fixed charge, and the layer was put at the interface by hand. The potentials have no explicit long-range electrostatics. PET-MAD's energies favour large dipoles more than r²SCAN's do, so it probably exaggerates differences between layers. The slab's free faces can set its gap. The melt's height is fixed by an assumed volume for each oxide, which the added thickness mostly repeats.", "note": "This is one small glass. Its step scatters from glass to glass by 0.6 to 1.2 V, depending on the layer, so only the mean of many is a prediction. A state's shares are as the DFT code divides it among the atoms, and another division would give other shares.", "zero_of_the_shifts": "The blank only adds HfO₂ to HfO₂, which should shift nothing, yet its vacuum step lies 0.26 ± 0.05 V from that of the stack with no layer, for an unknown cause. So the zero of these shifts is unsure by about that much, and those from the blank were mostly more negative than the measured ones. This layer's mean shift is negative from the blank and positive from the stack with no layer, so the calculation doesn't show which way it moves a threshold.", "threshold_shift_of_all_cells_V": {"mean": -0.247, "standard_error": 0.063, "cells": 122, "mean_from_the_stack_with_no_layer": 0.011}, "r2SCAN": {"vacuum_step_hafnia_less_silica_eV": -0.773, "slab_gap_eV": 3.236, "highest_filled_state_shares": {"O": 0.95, "Si": 0.0, "Hf": 0.05, "Nb": 0.0, "B": 0.0}, "lowest_empty_state_shares": {"O": 0.33, "Si": 0.0, "Hf": 0.02, "Nb": 0.64, "B": 0.01}, "threshold_shift_V": -0.622, "largest_force_left_eV_per_angstrom": 0.117, "dopants": {"B": {"effective_coordination_number": 3.0, "oxygen_bond_angstrom": 1.367, "share_of_its_oxygens_on_Si": 0.83, "share_of_its_oxygens_on_Hf": 0.0}, "Nb": {"effective_coordination_number": 4.28, "oxygen_bond_angstrom": 1.905, "share_of_its_oxygens_on_Si": 0.14, "share_of_its_oxygens_on_Hf": 0.5}}, "Si_O_Si_bridges": 44, "oxygens_on_one_Si": 8, "O_O_bonds": 0}, "structure_from_the_learned_potentials": {"cell_angstrom": [10.5, 10.5, 30.0], "elements": "O O Si O Si O O O O O Si Si O O O O O O O Si O O Si O O O O O Si O O O O Si O Si O Si O O Si O O O Si O O O Si O Si Si Si Si Si O O O O O O O O O Si Si Si Si O Si O Si O O O Hf O O O O O O O Hf Hf O O O O O Hf Hf O O O O O O Hf Hf O O Hf O Hf O O Hf Hf O Hf Hf O O Hf O Hf O O Hf O O O O O O Hf O Hf O O Hf O O O Hf O Hf Hf O O Hf Hf O O Nb O O O Nb B O O Nb O O O O Nb O B O O Nb O O O Nb O O", "tags": "11101100100001111100010011001010101110101001101101000000001100000111111121221212111222211121221111211111122112211222122221212222112211121122211211111111111111111111111111", "positions_angstrom": [[2.632, 0.424, 12.552], [10.168, 4.712, 9.694], [2.19, 0.42, 9.675], [2.556, 7.418, 8.936], [1.558, 1.59, 12.097], [5.982, 1.5, 14.614], [2.048, 0.667, 8.109], [3.734, 3.728, 6.175], [1.477, 9.534, 10.097], [0.396, 8.59, 7.891], [4.088, 7.032, 8.586], [5.14, 9.681, 7.057], [4.251, 5.845, 7.498], [1.356, 1.533, 10.477], [4.156, 8.67, 11.763], [8.732, 3.048, 13.447], [0.279, 7.262, 10.153], [2.714, 5.564, 12.362], [7.866, 5.01, 7.786], [4.957, 4.532, 6.86], [5.914, 10.472, 8.258], [8.147, 0.034, 9.62], [1.022, 4.642, 8.749], [4.654, 8.32, 7.796], [6.315, 1.878, 10.548], [6.379, 8.865, 10.39], [7.579, 8.41, 8.087], [7.849, 2.363, 8.526], [9.068, 1.698, 12.614], [9.134, 9.117, 6.015], [0.139, 1.348, 12.857], [1.551, 3.405, 7.837], [6.918, 4.301, 10.159], [1.189, 8.236, 9.239], [8.649, 7.503, 13.816], [10.081, 5.947, 10.765], [0.36, 5.434, 12.085], [7.139, 3.821, 8.606], [4.401, 3.798, 11.094], [9.204, 5.132, 5.643], [2.865, 4.267, 11.354], [6.347, 9.361, 5.981], [3.873, 10.435, 6.383], [2.217, 4.688, 9.9], [5.414, 7.819, 11.145], [7.524, 7.031, 5.9], [6.334, 7.093, 12.286], [2.16, 3.089, 12.249], [2.306, 0.413, 6.525], [3.719, 0.32, 10.237], [7.704, 5.474, 6.238], [7.001, 9.549, 9.081], [0.225, 5.644, 6.031], [2.143, 3.384, 6.295], [7.676, 8.526, 6.462], [5.615, 3.677, 8.077], [6.231, 4.824, 5.831], [2.024, 1.841, 5.792], [4.861, 6.782, 10.0], [8.912, 2.042, 11.031], [0.423, 7.21, 5.575], [0.58, 5.734, 7.625], [1.295, 9.807, 5.86], [1.266, 4.502, 5.466], [0.193, 8.676, 6.3], [5.959, 3.375, 11.115], [7.838, 6.587, 12.675], [7.814, 1.57, 9.95], [8.613, 6.41, 11.262], [6.446, 0.335, 13.6], [5.308, 0.357, 12.452], [3.957, 10.304, 11.784], [9.157, 6.93, 22.699], [0.378, 8.061, 16.274], [7.408, 9.683, 24.472], [5.66, 8.394, 24.093], [5.695, 0.162, 19.11], [2.162, 4.41, 22.509], [7.578, 8.34, 20.499], [3.912, 2.0, 24.531], [2.248, 0.243, 18.925], [2.254, 2.723, 18.772], [8.948, 3.218, 18.334], [9.164, 3.152, 24.097], [0.409, 0.566, 22.998], [5.666, 4.402, 22.512], [0.413, 2.001, 24.526], [5.718, 2.718, 18.696], [9.296, 5.729, 18.799], [0.322, 5.544, 20.907], [9.158, 8.395, 24.091], [9.221, 9.547, 20.447], [3.905, 9.685, 24.467], [7.409, 7.243, 24.519], [7.452, 3.029, 20.506], [3.824, 8.258, 20.675], [3.87, 5.532, 20.884], [6.987, 5.463, 17.727], [7.409, 5.811, 22.993], [7.339, 1.477, 19.123], [7.56, 0.339, 20.877], [0.371, 8.291, 20.793], [5.631, 9.227, 20.464], [9.188, 0.33, 18.787], [2.179, 9.424, 20.44], [3.907, 7.245, 24.519], [3.91, 4.44, 24.465], [2.169, 4.078, 20.362], [0.657, 1.493, 18.966], [0.405, 9.686, 24.463], [3.908, 5.814, 22.993], [7.582, 7.108, 18.886], [7.352, 5.589, 20.624], [7.414, 1.998, 24.534], [3.91, 0.566, 23.005], [0.411, 4.441, 24.46], [3.692, 6.783, 19.176], [5.663, 9.653, 22.514], [2.16, 6.933, 22.695], [5.664, 3.149, 24.099], [2.162, 1.681, 22.71], [0.438, 0.372, 20.767], [5.659, 6.927, 22.702], [2.042, 8.053, 18.875], [2.157, 9.656, 22.509], [9.162, 4.406, 22.509], [2.162, 3.152, 24.095], [5.663, 1.678, 22.717], [3.968, 1.48, 19.121], [7.174, 1.24, 17.106], [9.16, 1.681, 22.713], [7.411, 0.564, 23.006], [0.283, 3.046, 20.322], [9.457, 8.296, 18.627], [5.616, 7.547, 19.182], [2.158, 8.397, 24.088], [3.885, 0.272, 20.881], [5.626, 4.166, 20.301], [0.409, 5.816, 22.987], [7.414, 4.439, 24.467], [9.154, 9.656, 22.512], [9.09, 4.25, 20.324], [0.471, 6.866, 19.363], [0.41, 7.245, 24.515], [6.512, 3.472, 12.627], [7.193, 8.118, 15.546], [8.54, 6.709, 16.228], [3.969, 2.978, 20.591], [6.407, 9.408, 14.375], [9.874, 9.647, 17.085], [1.452, 5.885, 12.788], [3.779, 6.67, 17.048], [4.774, 3.912, 16.023], [10.187, 6.756, 15.158], [4.787, 5.063, 18.667], [0.427, 0.622, 17.017], [6.005, 6.69, 15.393], [7.514, 3.633, 15.971], [8.616, 4.578, 16.98], [10.279, 5.039, 15.928], [7.684, 3.882, 13.204], [7.016, 8.465, 17.313], [7.956, 0.572, 13.009], [5.755, 2.141, 16.36], [8.76, 9.661, 15.712], [4.291, 1.309, 17.039], [1.156, 6.608, 13.908], [5.162, 5.531, 16.773], [7.857, 5.196, 13.499], [1.98, 5.517, 18.991]]}, "structure_after_r2SCAN": {"cell_angstrom": [10.5, 10.5, 30.0], "elements": "O O Si O Si O O O O O Si Si O O O O O O O Si O O Si O O O O O Si O O O O Si O Si O Si O O Si O O O Si O O O Si O Si Si Si Si Si O O O O O O O O O Si Si Si Si O Si O Si O O O Hf O O O O O O O Hf Hf O O O O O Hf Hf O O O O O O Hf Hf O O Hf O Hf O O Hf Hf O Hf Hf O O Hf O Hf O O Hf O O O O O O Hf O Hf O O Hf O O O Hf O Hf Hf O O Hf Hf O O Nb O O O Nb B O O Nb O O O O Nb O B O O Nb O O O Nb O O", "tags": "11101100100001111100010011001010101110101001101101000000001100000111111121221212111222211121221111211111122112211222122221212222112211121122211211111111111111111111111111", "positions_angstrom": [[2.617, 0.456, 12.546], [10.172, 4.712, 9.701], [2.181, 0.429, 9.677], [2.556, 7.418, 8.936], [1.557, 1.632, 12.091], [5.961, 1.715, 14.57], [2.048, 0.667, 8.109], [3.734, 3.728, 6.175], [1.471, 9.541, 10.094], [0.396, 8.59, 7.891], [4.088, 7.032, 8.586], [5.14, 9.681, 7.057], [4.251, 5.845, 7.498], [1.356, 1.552, 10.472], [4.168, 8.72, 11.791], [8.78, 3.17, 13.399], [0.283, 7.264, 10.148], [2.716, 5.613, 12.35], [7.866, 5.01, 7.786], [4.957, 4.532, 6.86], [5.914, 10.472, 8.258], [8.131, 0.044, 9.642], [1.022, 4.642, 8.749], [4.654, 8.32, 7.796], [6.335, 1.934, 10.574], [6.36, 8.886, 10.383], [7.579, 8.41, 8.087], [7.849, 2.363, 8.526], [9.079, 1.799, 12.593], [9.134, 9.117, 6.015], [0.136, 1.405, 12.851], [1.551, 3.405, 7.837], [6.925, 4.343, 10.138], [1.189, 8.236, 9.239], [8.649, 7.667, 13.751], [10.077, 5.958, 10.763], [0.37, 5.467, 12.082], [7.139, 3.821, 8.606], [4.416, 3.85, 11.104], [9.204, 5.132, 5.643], [2.874, 4.307, 11.352], [6.347, 9.361, 5.981], [3.873, 10.435, 6.383], [2.225, 4.708, 9.891], [5.401, 7.85, 11.152], [7.524, 7.031, 5.9], [6.337, 7.146, 12.284], [2.169, 3.124, 12.237], [2.306, 0.413, 6.525], [3.71, 0.332, 10.233], [7.704, 5.474, 6.238], [7.001, 9.549, 9.081], [0.225, 5.644, 6.031], [2.143, 3.384, 6.295], [7.676, 8.526, 6.462], [5.615, 3.677, 8.077], [6.231, 4.824, 5.831], [2.024, 1.841, 5.792], [4.846, 6.806, 10.013], [8.94, 2.094, 11.0], [0.423, 7.21, 5.575], [0.58, 5.734, 7.625], [1.295, 9.807, 5.86], [1.266, 4.502, 5.466], [0.193, 8.676, 6.3], [5.977, 3.44, 11.122], [7.86, 6.691, 12.666], [7.819, 1.588, 9.96], [8.614, 6.442, 11.248], [6.414, 0.522, 13.584], [5.275, 0.47, 12.44], [3.95, 10.349, 11.788], [9.128, 7.259, 22.644], [0.393, 8.271, 16.304], [7.378, 10.012, 24.418], [5.631, 8.723, 24.038], [5.669, 0.471, 19.049], [2.133, 4.739, 22.454], [7.552, 8.652, 20.465], [3.882, 2.329, 24.477], [2.208, 0.559, 18.867], [2.213, 3.035, 18.729], [8.957, 3.475, 18.31], [9.135, 3.481, 24.042], [0.38, 0.895, 22.944], [5.636, 4.731, 22.458], [0.384, 2.329, 24.471], [5.699, 3.021, 18.643], [9.287, 6.0, 18.754], [0.31, 5.865, 20.848], [9.129, 8.724, 24.036], [9.197, 9.851, 20.401], [3.876, 10.014, 24.412], [7.38, 7.572, 24.465], [7.434, 3.348, 20.456], [3.815, 8.578, 20.618], [3.847, 5.854, 20.822], [6.997, 5.742, 17.678], [7.38, 6.14, 22.938], [7.315, 1.78, 19.07], [7.524, 0.651, 20.82], [0.356, 8.604, 20.736], [5.614, 9.552, 20.412], [9.148, 0.609, 18.731], [2.159, 9.739, 20.385], [3.877, 7.574, 24.464], [3.88, 4.769, 24.41], [2.152, 4.402, 20.307], [0.612, 1.805, 18.916], [0.376, 10.015, 24.409], [3.879, 6.142, 22.938], [7.558, 7.38, 18.892], [7.323, 5.913, 20.574], [7.384, 2.327, 24.479], [3.881, 0.895, 22.95], [0.382, 4.77, 24.406], [3.693, 7.107, 19.114], [5.634, 9.982, 22.46], [2.131, 7.262, 22.64], [5.635, 3.478, 24.045], [2.133, 2.01, 22.656], [0.402, 0.691, 20.708], [5.63, 7.256, 22.648], [2.035, 8.364, 18.829], [2.128, 9.985, 22.454], [9.132, 4.734, 22.455], [2.133, 3.481, 24.04], [5.633, 2.006, 22.663], [3.933, 1.794, 19.063], [7.168, 1.523, 17.056], [9.131, 2.01, 22.658], [7.382, 0.893, 22.951], [0.266, 3.359, 20.288], [9.433, 8.577, 18.598], [5.609, 7.899, 19.093], [2.129, 8.726, 24.034], [3.858, 0.594, 20.819], [5.609, 4.465, 20.258], [0.379, 6.144, 22.932], [7.385, 4.768, 24.413], [9.124, 9.985, 22.458], [9.086, 4.546, 20.289], [0.461, 7.18, 19.301], [0.381, 7.574, 24.46], [6.551, 3.607, 12.615], [7.24, 8.32, 15.46], [8.579, 6.88, 16.124], [3.945, 3.296, 20.532], [6.375, 9.612, 14.376], [9.834, 9.895, 17.021], [1.454, 5.957, 12.768], [3.825, 6.977, 16.982], [4.787, 4.178, 15.97], [10.255, 6.958, 15.161], [4.798, 5.381, 18.623], [0.373, 0.867, 16.959], [6.044, 6.911, 15.33], [7.533, 3.898, 15.941], [8.638, 4.839, 16.948], [10.352, 5.257, 15.95], [7.728, 4.009, 13.189], [7.133, 8.698, 17.227], [7.923, 0.723, 12.989], [5.734, 2.408, 16.307], [8.837, 9.852, 15.552], [4.27, 1.591, 16.987], [1.166, 6.734, 13.856], [5.178, 5.801, 16.728], [7.899, 5.315, 13.51], [1.974, 5.829, 18.927]]}, "run_times": ["melt and quench of 2 cells with the learned potential PET-MAD, 64 runs (170 atoms): 2,084 to 5,626 s each on 4 vCPUs (AMD EPYC, Intel Xeon).", "r²SCAN relaxation, 126 runs (170 atoms): 123 to 1,141 s each on 16 vCPUs (AMD EPYC, Intel Xeon).", "HSE06 single point, 4 runs (170 atoms): 560 to 1,243 s each on 16 vCPUs (Intel Xeon)."]}